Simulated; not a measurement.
{"formula": "La6Ir3Au", "space_group": "P2_1/m", "property": "electric field gradients and quadrupole couplings", "method": {"name": "r²SCAN", "program": "dft", "known_error": "These runs use's own PAW data, which differ from the ground state's."}, "notes": ["The gradients are for atoms at rest. Vzz is the tensor's principal value of largest size. A coupling is the size of eQVzz/h, for the isotope's tabulated quadrupole moment Q (Stone, IAEA, INDC(NDS)-0833, 2021). A site's number counts its element's sites in the structure's order.", "Spin–orbit coupling is left out, which can move the gradients at and beside Ir and Au. In our tests it moved some heavy elements' by next to nothing, and Bi's in Bi₂Se₃ by over half."], "caution": "Some of these results are doubtful; see the notes after them.", "structure": {"cell": {"a": 12.143, "b": 4.26, "c": 12.304, "beta": 109.8}, "sites": [["La", "2e", 0.0474, 0.25, 0.3787], ["La", "2e", 0.2371, 0.25, 0.7831], ["La", "2e", 0.4068, 0.25, 0.5685], ["La", "2e", 0.4455, 0.25, 0.1043], ["La", "2e", 0.7369, 0.25, 0.7331], ["La", "2e", 0.9044, 0.25, 0.0513], ["Ir", "2e", 0.4221, 0.25, 0.3393], ["Ir", "2e", 0.6692, 0.25, 0.051], ["Ir", "2e", 0.9964, 0.25, 0.7941], ["Au", "2e", 0.8034, 0.25, 0.4349]], "relaxed_in": "r²SCAN", "starting_structure": "a calculated one from the Alexandria database"}, "values": {"sites": {"La1": {"Vzz_1e21_V_per_m2": 7.99, "asymmetry": 0.29, "isotope": "139La", "quadrupole_coupling_size_MHz": 39.8, "highest_NQR_line_MHz": 8.45}, "La2": {"Vzz_1e21_V_per_m2": 7.94, "asymmetry": 0.02, "isotope": "139La", "quadrupole_coupling_size_MHz": 39.6, "highest_NQR_line_MHz": 8.48}, "La3": {"Vzz_1e21_V_per_m2": 6.15, "asymmetry": 0.51, "isotope": "139La", "quadrupole_coupling_size_MHz": 30.7, "highest_NQR_line_MHz": 6.39}, "La4": {"Vzz_1e21_V_per_m2": 3.78, "asymmetry": 0.57, "isotope": "139La", "quadrupole_coupling_size_MHz": 18.8, "highest_NQR_line_MHz": 3.9}, "La5": {"Vzz_1e21_V_per_m2": 6.61, "asymmetry": 0.51, "isotope": "139La", "quadrupole_coupling_size_MHz": 32.9, "highest_NQR_line_MHz": 6.87}, "La6": {"Vzz_1e21_V_per_m2": -0.8, "asymmetry": 0.27, "isotope": "139La", "quadrupole_coupling_size_MHz": 3.96, "highest_NQR_line_MHz": 0.843}, "Ir1": {"Vzz_1e21_V_per_m2": -10.8, "asymmetry": 0.85, "isotope": "191Ir", "quadrupole_coupling_size_MHz": 214, "highest_NQR_line_MHz": 119}, "Ir2": {"Vzz_1e21_V_per_m2": -12.9, "asymmetry": 0.21, "isotope": "191Ir", "quadrupole_coupling_size_MHz": 254, "highest_NQR_line_MHz": 128}, "Ir3": {"Vzz_1e21_V_per_m2": -20.9, "asymmetry": 0.29, "isotope": "191Ir", "quadrupole_coupling_size_MHz": 412, "highest_NQR_line_MHz": 209}, "Au": {"Vzz_1e21_V_per_m2": -11.7, "asymmetry": 0.64, "Vzz_axis": "at 78° to its shortest bond (to La)", "isotope": "197Au", "quadrupole_coupling_size_MHz": 154, "highest_NQR_line_MHz": 82.2}}}, "ground_state": {"method": "r²SCAN", "program": "dft", "energy_above_hull_meV_per_atom": 2, "magnetic_order": "none"}, "notes_on_the_results": {"notes": ["At Au, a coarser mesh of k-points changes the gradient by 5%.", "By Löwdin's projections in the DFT code, Au's d orbitals hold 9.64 electrons, and dxy + dx²−y² − (dxz + dyz)/2 − dz² is +0.01, with z along the axis of Vzz. These counts move charge from anions to cations, so they compare only between sites with like neighbours, and to about 0.03 electron. A positive imbalance makes Vzz more positive, but uneven p orbitals, which aren't counted, often outweigh it.", "The gradient at Au is less sure than the known error says. Those of linear gold(I) were 11 to 38% too small, and those of square-planar gold(III) up to 1.9 mm/s off, most of all where the measured one is near zero.", "The gradient at Ir1, Ir2 and Ir3 is less sure than the known error says.", "At La1, La2, La3, La4, La5, La6, Ir1, Ir2 and Ir3, a coarser mesh of k-points may change the gradient by up to a quarter, or by 0.04 × 10²¹ V/m² where it is small.", "Where the asymmetry is near 1, Vzz's sign and axis say little."]}, "run_times": {"this_property": ["r²SCAN single point with electric field gradients (20 atoms, 360 k-points): 70 s on 16 vCPUs (Intel Xeon).", "r²SCAN single point with electric field gradients on a coarser k-mesh as a check (20 atoms, 144 k-points): 2.5 min on 4 vCPUs (Intel Xeon).", "r²SCAN single point (20 atoms, 144 k-points): 59 s on 16 vCPUs (AMD EPYC).", "Together these used 45 vCPU-minutes."]}}